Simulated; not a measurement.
{"formula": "YCuZnP2", "space_group": "P3m1", "property": "lattice thermal conductivity", "of": {"temperature_K": 600}, "method": {"name": "the phonons' Boltzmann equation with three-phonon, four-phonon and isotope scattering, and wave-like tunnelling between branches, on forces from r²SCAN", "program": "The DFT code, phono3py 4.13 and FourPhonon 1.3, with our own scripts for the force constants", "known_error": "In our test of r²SCAN near 300 K on 7 crystals with such strongly damped phonons, it was typically a factor of 1.4 from the measured value, and mostly too low."}, "notes": ["The crystal is taken as perfectly ordered, and any mixing of its elements on one kind of site, as in a solid solution, would usually lower the conductivity, and greatly if their masses differ widely.", "The conductivity is a mean over directions, for the perfect lattice as it is at 0 K, whether or not that survives to this temperature.", "The force constants were fitted to the forces in 166 randomly displaced supercells, with Born charges found by perturbation theory with r²SCAN.", "The strongest bonds set the cubic forces' share, which says little of a loosely held atom.", "The carriers' medians are weighted by the heat that each mode carries, and that of the free path needn't be the product of the other two. These medians follow whichever modes still carry the heat, so more scattering can raise them.", "The carriers' speed along a direction is only its part that way, and the figures that name no direction are of the mean.", "Branches are counted from the lowest at each wavevector.", "The phonons' mesh has 2,601 wavevectors, and a listed mode's share of the heat is that of all its equivalent wavevectors together. The modes nearest Γ also stand for the longer waves that the mesh misses, so their shares, and those of the lowest frequencies, depend on the mesh. The four-phonon rates are sampled at random, so the lifetime and share of a mode that is scattered mostly that way can be far off.", "Tunnelling between branches is in the conductivity, and is left out of the shares of the heat and of the medians.", "An element's sites are numbered in the order in which the structure lists them.", "Wavevectors q are in the reciprocal axes of the conventional cell."], "caution": "Some of these results are doubtful; see the notes after them.", "structure": {"cell": {"a": 3.954, "c": 6.54}, "sites": [["Y", "1a", 0, 0, 0], ["Cu", "1b", "1/3", "2/3", 0.3443], ["Zn", "1c", "2/3", "1/3", 0.6078], ["P", "1b", "1/3", "2/3", 0.7277], ["P", "1c", "2/3", "1/3", 0.2415]], "relaxed_in": "r²SCAN", "starting_structure": "a calculated one from the Materials Project"}, "values": {"conductivity_W_per_m_K": 2.4, "conductivity_by_axis_W_per_m_K": {"a": 3.0, "b": 3.0, "c": 1.4}, "isotopically_pure_conductivity_W_per_m_K": 2.5, "conductivity_in_100_nm_grains_W_per_m_K": 2.0, "conductivity_by_axis_within_one_100_nm_grain_W_per_m_K": {"a": 2.4, "b": 2.4, "c": 1.1}, "frequency_below_which_heat_is_carried_in_100_nm_grains_cm-1": {"50%": 68, "90%": 151}, "percent_of_heat_by_the_lowest_three_branches_in_100_nm_grains": 81, "lattice_thermal_diffusivity_mm2_per_s": 1.1, "isochoric_heat_capacity_MJ_per_m3_K": 2.29, "heat_carriers": {"median_free_path_nm": 17, "median_speed_km_per_s": 2.8, "median_lifetime_ps": 5.7, "percent_of_heat_capacity_that_carries_half_the_heat": 1.1}, "heat_carriers_along_the_best_direction": {"median_speed_km_per_s": 2.1, "median_lifetime_ps": 5.6, "percent_of_heat_capacity_that_carries_half_the_heat": 0.82}, "heat_carriers_along_the_worst_direction": {"median_speed_km_per_s": 2.1, "median_lifetime_ps": 7.6, "percent_of_heat_capacity_that_carries_half_the_heat": 0.27}, "frequency_below_which_heat_is_carried_cm-1": {"50%": 62, "90%": 120}, "percent_of_heat_by_frequency_cm-1": {"0 to 20": 3, "20 to 40": 21, "40 to 60": 23, "60 to 80": 24, "80 to 100": 13, "100 to 120": 6, "120 to 140": 1, "140 to 160": 2, "160 to 180": 2, "over 180": 5}, "percent_of_heat_by_branch": {"1": 26, "2": 34, "3": 25, "4": 3, "5": 2, "6": 0, "7 to 15": 9}, "modes_that_carry_the_most_heat": [{"branch": 3, "at": "q = (1/17, 0, 0)", "equivalent_wavevectors": 6, "frequency_cm-1": 34, "speed_km_per_s": 5.9, "lifetime_ps": 18, "percent_of_heat": 5.2}, {"branch": 2, "at": "q = (1/17, 0, 0)", "equivalent_wavevectors": 6, "frequency_cm-1": 21, "speed_km_per_s": 3.6, "lifetime_ps": 31, "percent_of_heat": 3.4}, {"branch": 1, "at": "q = (1/17, 0, 0)", "equivalent_wavevectors": 6, "frequency_cm-1": 15, "speed_km_per_s": 2.8, "lifetime_ps": 30, "percent_of_heat": 1.9}, {"branch": 3, "at": "q = (1/17, 1/17, 0)", "equivalent_wavevectors": 6, "frequency_cm-1": 58, "speed_km_per_s": 5.4, "lifetime_ps": 9.8, "percent_of_heat": 1.9}, {"branch": 3, "at": "q = (0, 1/17, 1/9)", "equivalent_wavevectors": 6, "frequency_cm-1": 42, "speed_km_per_s": 5.0, "lifetime_ps": 10, "percent_of_heat": 1.9}, {"branch": 3, "at": "q = (1/17, 1/17, 1/9)", "equivalent_wavevectors": 12, "frequency_cm-1": 62, "speed_km_per_s": 5.1, "lifetime_ps": 5.9, "percent_of_heat": 1.8}, {"branch": 3, "at": "q = (1/17, 0, 1/9)", "equivalent_wavevectors": 6, "frequency_cm-1": 44, "speed_km_per_s": 5.1, "lifetime_ps": 8.9, "percent_of_heat": 1.8}, {"branch": 1, "at": "q = (1/17, 0, 1/9)", "equivalent_wavevectors": 6, "frequency_cm-1": 23, "speed_km_per_s": 3.0, "lifetime_ps": 20, "percent_of_heat": 1.4}], "heat_capacity_weighted_anharmonic_linewidth_percent_of_frequency": 4.0, "that_linewidth_without_four_phonon_scattering_percent": 2.4, "cubic_forces_at_classical_thermal_displacements_percent_of_harmonic": 28, "four_phonon_percent_of_heat_carrying_phonons_scattering": 33, "tunnelling_percent_of_conductivity": 7}, "ground_state": {"method": "r²SCAN", "program": "dft", "energy_above_hull_meV_per_atom": 0, "magnetic_order": "none"}, "notes_on_the_results": {"notes": ["The conductivity would be 75% higher without four-phonon scattering, and 1% lower in the relaxation-time approximation. The rise without four-phonon scattering is more than those collisions' share suggests, partly since it rests on modes with little other scattering, which are sampled coarsely.", "Our own correction for the longest sound waves, which phono3py's mesh samples poorly, gives 9% of the conductivity.", "The grains' walls are taken to scatter every phonon. The conductivity in grains includes 0.16 W/(m K) of tunnelling, which was calculated again with the walls' scattering added to the modes' widths. The values by axis within one grain include tunnelling.", "Tunnelling isn't calculated again for the mean values without four-phonon scattering and with one isotope of each element, but is held at 0.16 W/(m K).", "By the fitted force constants, the lowest optical mode at Γ is 86 cm⁻¹, moving the atoms mostly perpendicular to c, with 46% of its kinetic energy on Zn, 36% on Cu and 16% on P (10% on P1); and the lowest mode of the waves that double the cell, at A, is 40 cm⁻¹, moving the atoms mostly perpendicular to c, with 32% of its kinetic energy on Y, 26% on Cu, 21% on Zn and 21% on P (12% on P2). A mode can be low because its atoms are heavy, so these shares needn't show which atom is held most loosely.", "At 600 K its phonons are strongly damped. Heat then also shifts their frequencies, which is left out, and can change the value by a third or more.", "A separate calculation of its harmonic spectrum, by frozen waves, found no imaginary mode at its own wavevectors.", "The remaining notes are on the crystal's structure and ground state.", "In r²SCAN, a gap as narrow as this crystal's is often half the real one, or less."]}, "run_times": {"this_property": ["Drawing of randomly displaced supercells: 1 s on 4 vCPUs (Intel Xeon).", "r²SCAN single point, 170 runs: from 9 s (20 atoms, 63 k-points) to 38 s (30 atoms, 100 k-points) on 16 vCPUs, summing to 46 min.", "r²SCAN DFPT permittivity and Born charges with their ground state (5 atoms, 288 k-points, 1,944-point k-mesh for the density and further k-points of its own for the field's response): 2.7 min on 4 vCPUs (AMD EPYC).", "phono3py and FourPhonon, phonon Boltzmann transport with three-phonon scattering and randomly sampled four-phonon processes, after a fit of force constants to given forces (5 atoms, 2,601 three-phonon q-points): 3.0 min on 16 vCPUs (AMD EPYC).", "Together these used 13 vCPU-hours."]}}